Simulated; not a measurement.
{"formula": "HfPo", "space_group": "P6_3/mmc", "property": "optical response and colour of a metal", "method": {"name": "r²SCAN", "program": "dft", "known_error": "In our tests on 21 metals, its reflectance near 633 nm missed the measured one by 4 percentage points in the median, but by 19 to 28 in copper, TiN and AuAl₂, and in an earlier test by 38 in VN."}, "notes": ["The spectrum is that of independent particles, without local fields or spin–orbit coupling. The free electrons' damping isn't calculated, but taken as 0.1 eV. The transitions between bands are smeared by 0.1 eV, and their lifetimes, which would smooth peaks and dips, are left out.", "A reflectance is a flat surface's at normal incidence, and the colour is that of its mirror reflection in daylight. They and ε are means over polarisations. The film is free-standing and has that mean ε, and the sunlight is AM1.5G. The sphere is far smaller than the wavelength, and a value for a range is a mean over photon energy.", "The lowest plasmon is taken as the first energy at which ε₁ rises through zero with an ε₂ under 2, or under 5 if that zero is sharp. The strongest peak of energy loss can lie far higher. Over 8 eV ε₁ often grazes zero, so the plasmon can be many eV wide, and another zero could have counted. Its energy hasn't been tested against measurement.", "The remaining notes are on the crystal's structure and ground state.", "A real form can lie above another if it is made at high pressure or temperature. DFT can also misrank two forms, as r²SCAN puts rutile above anatase, and hcp Co above bcc.", "Nearly all the compounds of Po from which the hull is built are copies of like elements' compounds, so a missing competing phase is likelier than usual."], "caution": "The crystal's structure or ground state is in some doubt; see the notes after the results.", "structure": {"cell": {"a": 3.76, "c": 8.292}, "sites": [["Hf", "2a", 0, 0, 0], ["Po", "2c", "1/3", "2/3", 0.25]], "relaxed_in": "r²SCAN", "starting_structure": "a measured one from the Crystallography Open Database"}, "values": {"unscreened_plasma_energy_of_free_electrons_eV": 2.95, "least_unscreened_plasma_energy_over_polarisations_eV": 2.86, "polarisation_of_plasmon_and_onset": "none, as they are those of the mean ε", "lowest_plasmon_eV": 18.27, "interband_onset_eV": null, "reflectance_percent": {"450 nm": 49, "550 nm": 54, "633 nm": 54, "650 nm": 54}, "permittivity_at_633_nm": {"ε1": 3.1, "ε2": 23}, "interband_ε2": {"0.5 eV": 44, "0.75 eV": 42, "1 eV": 37, "1.25 eV": 32, "1.5 eV": 27, "2 eV": 23, "3 eV": 14, "5 eV": 8.6}, "colour_CIELAB": {"L*": 78, "a*": -1, "b*": 5, "C*": 5}, "sunlight_absorbed_by_an_opaque_piece_percent": 44, "daylight_through_a_10_nm_film_percent": 21, "width_of_hyperbolic_range_eV": 0.0, "absorption_of_a_small_sphere_in_water_um2_per_um3": {"400 to 700 nm": 14, "700 to 1350 nm": 4.5}, "mean_interband_ε2_from_800_to_2500_nm": 36}, "ground_state": {"method": "r²SCAN", "program": "dft", "energy_above_hull_meV_per_atom": 362, "magnetic_order": "none"}, "notes_on_the_results": {"notes": ["The free electrons' plasma energy is 2.95 eV (2.9 across c and 3.1 along c). The mean ε₁ first rises through zero at 0.42 eV, but with an ε₂ of 56 that is too damped to count as a plasmon. The lowest zero that is sharp, or has little loss, is the plasmon at 18.27 eV.", "The mean ε₂ of the transitions between bands is already over 1 at 0.3 eV, the lowest energy that is looked at, so no onset is given. A clear window, in which it stays under 1 just above the plasmon, is looked for only where the plasmon lies under 5 eV.", "The absorption of a small sphere of it in water has no strong, clear peak between 0.5 and 5 eV, but rises to 58 μm² per μm³ by 5 eV. The sphere's plasmon needs ε₁ near −3.5 and a small ε₂.", "From 3.90 eV to 5.13 eV, ε₁ is negative for one polarisation and positive for another, and that is the widest of several such stretches. But to count as hyperbolic it has to be larger in size than ε₂ in both, and no such range is 0.05 eV wide. Within that stretch it comes nearest at 4.48 eV, where ε is −2.7 + 8.8i across c and 3.3 + 13i along c.", "The remaining notes are on the crystal's structure and ground state.", "The crystal's relaxation moved far from the starting structure.", "Its volume ends 6% larger and its cell's c ends 23% longer than in the measured structure from which it began, which is beyond the usual error.", "Another structure of this formula, one built by analogy with a form of HfTe, in space group P4/nmm, lies 337 meV per atom below the crystal."]}, "run_times": {"this_property": ["r²SCAN single point with independent-particle optics (4 atoms, 864 k-points, 39 empty bands): 12 min on 4 vCPUs (AMD EPYC)."]}}